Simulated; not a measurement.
{"formula": "BaWTeO5F2", "space_group": "P2_1/c", "property": "infrared spectrum", "method": {"name": "r²SCAN, from the harmonic vibrations at Γ and the Born charges", "program": "dft", "known_error": "In our tests of r²SCAN on 200 measured infrared and Raman lines of 41 crystals, half of the frequencies were within 1.6% and nine in ten within 7%, soft ones worst, but no intensity was compared with a measurement."}, "notes": ["By symmetry, the optical modes are 30Ag + 30Bg, seen in Raman spectra alone; and 29Au + 28Bu, seen in infrared spectra alone.", "Only a few kinds of bond are examined in naming a mode's motion, so it may also stretch others.", "The lines are at their harmonic, transverse frequencies. Stability away from Γ wasn't calculated. Intensities are areas, averaged over directions and for a mole of the formula as it's written. A relative one has the largest as 100, and is null where symmetry forbids the line. Brackets give the direction of the field that is absorbed. Only the main shares of the kinetic energy are given.", "The values leave out spin–orbit coupling.", "The remaining notes are on the crystal's structure and ground state.", "In a wide-gap oxide of Ti, V, Nb, Ta, Mo or W, the gap in r²SCAN is typically 0 to 15% below the measured edge of absorption, by our tests."], "structure": {"cell": {"a": 5.488, "b": 9.968, "c": 12.33, "beta": 115.14}, "sites": [["Ba", "4e", 0.0793, 0.044, 0.3378], ["W", "4e", 0.3875, 0.2349, 0.641], ["Te", "4e", 0.4287, 0.6114, 0.5714], ["O", "4e", 0.2657, 0.736, 0.7684], ["O", "4e", 0.2885, 0.0984, 0.15], ["O", "4e", 0.2925, 0.1617, 0.7588], ["O", "4e", 0.2897, 0.5147, 0.408], ["O", "4e", 0.4083, 0.2495, 0.9852], ["F", "4e", 0.0002, 0.6715, 0.9718], ["F", "4e", 0.4163, 0.0309, 0.5999]], "relaxed_in": "r²SCAN", "starting_structure": "a measured one from the Crystallography Open Database"}, "values": {"infrared_active_lines": 57, "strongest_line_cm-1": 605, "its_intensity_km_per_mol": 1224, "total_intensity_km_per_mol": 7913, "highest_polar_longitudinal_frequency_cm-1": 939, "lines": [{"frequency_cm-1": 44, "symmetry": "Bg", "relative_intensity": null, "raman_active": true, "kinetic_energy": "W 39%, Ba 30%, O 19%"}, {"frequency_cm-1": 48, "symmetry": "Au (∥ b)", "relative_intensity": 0, "raman_active": false, "kinetic_energy": "Ba 55%, Te 18%"}, {"frequency_cm-1": 49, "symmetry": "Ag", "relative_intensity": null, "raman_active": true, "kinetic_energy": "W 56%, O 21%"}, {"frequency_cm-1": 53, "symmetry": "Bu (⊥ b)", "relative_intensity": 0, "raman_active": false, "kinetic_energy": "W 31%, Ba 30%, O 22%"}, {"frequency_cm-1": 56, "symmetry": "Bg", "relative_intensity": null, "raman_active": true, "kinetic_energy": "Ba 65%"}, {"frequency_cm-1": 60, "symmetry": "Au (∥ b)", "relative_intensity": 0, "raman_active": false, "kinetic_energy": "W 38%, Ba 23%, O 19%"}, {"frequency_cm-1": 61, "symmetry": "Ag", "relative_intensity": null, "raman_active": true, "kinetic_energy": "Ba 62%, W 25%"}, {"frequency_cm-1": 68, "symmetry": "Bu (⊥ b)", "relative_intensity": 4, "raman_active": false, "kinetic_energy": "Ba 68%"}, {"frequency_cm-1": 69, "symmetry": "Au (∥ b)", "relative_intensity": 0, "raman_active": false, "kinetic_energy": "Ba 60%, Te 19%"}, {"frequency_cm-1": 71, "symmetry": "Ag", "relative_intensity": null, "raman_active": true, "kinetic_energy": "Ba 77%"}, {"frequency_cm-1": 73, "symmetry": "Bu (⊥ b)", "relative_intensity": 1, "raman_active": false, "kinetic_energy": "Ba 51%, O 16%, W 16%"}, {"frequency_cm-1": 76, "symmetry": "Bu (⊥ b)", "relative_intensity": 0, "raman_active": false, "kinetic_energy": "Te 46%, O 29%"}, {"frequency_cm-1": 77, "symmetry": "Au (∥ b)", "relative_intensity": 0, "raman_active": false, "kinetic_energy": "Ba 46%, Te 32%"}, {"frequency_cm-1": 77, "symmetry": "Bg", "relative_intensity": null, "raman_active": true, "kinetic_energy": "Ba 41%, W 29%"}, {"frequency_cm-1": 82, "symmetry": "Ag", "relative_intensity": null, "raman_active": true, "kinetic_energy": "Ba 45%, Te 21%"}, {"frequency_cm-1": 86, "symmetry": "Bg", "relative_intensity": null, "raman_active": true, "kinetic_energy": "W 33%, Ba 31%, O 19%"}, {"frequency_cm-1": 89, "symmetry": "Ag", "relative_intensity": null, "raman_active": true, "kinetic_energy": "Ba 53%, W 21%, O 16%"}, {"frequency_cm-1": 93, "symmetry": "Bg", "relative_intensity": null, "raman_active": true, "kinetic_energy": "Ba 59%, Te 18%"}, {"frequency_cm-1": 100, "symmetry": "Bg", "relative_intensity": null, "raman_active": true, "kinetic_energy": "W 53%, O 18%"}, {"frequency_cm-1": 102, "symmetry": "Au (∥ b)", "relative_intensity": 3, "raman_active": false, "kinetic_energy": "W 33%, Te 22%, O 18%"}, {"frequency_cm-1": 105, "symmetry": "Ag", "relative_intensity": null, "raman_active": true, "kinetic_energy": "W 48%, Ba 18%, O 15%"}, {"frequency_cm-1": 112, "symmetry": "Au (∥ b)", "relative_intensity": 5, "raman_active": false, "kinetic_energy": "Ba 45%, W 26%"}, {"frequency_cm-1": 112, "symmetry": "Bu (⊥ b)", "relative_intensity": 8, "raman_active": false, "kinetic_energy": "Ba 65%, W 20%"}, {"frequency_cm-1": 114, "symmetry": "Ag", "relative_intensity": null, "raman_active": true, "kinetic_energy": "O 34%, Ba 22%, Te 21%"}, {"frequency_cm-1": 120, "symmetry": "Bg", "relative_intensity": null, "raman_active": true, "kinetic_energy": "O 30%, Ba 26%, W 21%"}, {"frequency_cm-1": 122, "symmetry": "Ag", "relative_intensity": null, "raman_active": true, "kinetic_energy": "Te 33%, O 32%, F 28%"}, {"frequency_cm-1": 126, "symmetry": "Au (∥ b)", "relative_intensity": 2, "raman_active": false, "kinetic_energy": "F 32%, O 23%, Te 21%"}, {"frequency_cm-1": 129, "symmetry": "Au (∥ b)", "relative_intensity": 8, "raman_active": false, "kinetic_energy": "Te 39%, O 30%"}, {"frequency_cm-1": 130, "symmetry": "Bu (⊥ b)", "relative_intensity": 0, "raman_active": false, "kinetic_energy": "Te 44%, W 22%, O 17%"}, {"frequency_cm-1": 135, "symmetry": "Bg", "relative_intensity": null, "raman_active": true, "kinetic_energy": "F 41%, O 23%, Ba 20%"}, {"frequency_cm-1": 140, "symmetry": "Bu (⊥ b)", "relative_intensity": 3, "raman_active": false, "kinetic_energy": "O 40%, F 34%, Ba 16%"}, {"frequency_cm-1": 148, "symmetry": "Au (∥ b)", "relative_intensity": 7, "raman_active": false, "kinetic_energy": "O 49%, F 35%"}, {"frequency_cm-1": 153, "symmetry": "Ag", "relative_intensity": null, "raman_active": true, "kinetic_energy": "F 46%, O 33%"}, {"frequency_cm-1": 156, "symmetry": "Bu (⊥ b)", "relative_intensity": 7, "raman_active": false, "kinetic_energy": "O 37%, Te 35%, W 18%"}, {"frequency_cm-1": 157, "symmetry": "Ag", "relative_intensity": null, "raman_active": true, "kinetic_energy": "O 39%, Te 32%"}, {"frequency_cm-1": 158, "symmetry": "Bg", "relative_intensity": null, "raman_active": true, "kinetic_energy": "O 49%, F 40%"}, {"frequency_cm-1": 160, "symmetry": "Bu (⊥ b)", "relative_intensity": 44, "raman_active": false, "kinetic_energy": "O 35%, Te 34%, F 23%"}, {"frequency_cm-1": 163, "symmetry": "Au (∥ b)", "relative_intensity": 0, "raman_active": false, "kinetic_energy": "Te 29%, O 29%, W 22%"}, {"frequency_cm-1": 165, "symmetry": "Bg", "relative_intensity": null, "raman_active": true, "kinetic_energy": "Te 68%, O 17%"}, {"frequency_cm-1": 188, "symmetry": "Bu (⊥ b)", "relative_intensity": 4, "raman_active": false, "kinetic_energy": "F 56%, O 37%"}, {"frequency_cm-1": 188, "symmetry": "Au (∥ b)", "relative_intensity": 0, "raman_active": false, "kinetic_energy": "F 41%, O 40%, Te 17%"}, {"frequency_cm-1": 193, "symmetry": "Bg", "relative_intensity": null, "raman_active": true, "kinetic_energy": "F 39%, O 37%, Te 19%"}, {"frequency_cm-1": 196, "symmetry": "Ag", "relative_intensity": null, "raman_active": true, "kinetic_energy": "F 65%, Te 21%"}, {"frequency_cm-1": 197, "symmetry": "Bg", "relative_intensity": null, "raman_active": true, "kinetic_energy": "F 52%, O 43%"}, {"frequency_cm-1": 200, "symmetry": "Bu (⊥ b)", "relative_intensity": 8, "raman_active": false, "kinetic_energy": "O 60%, F 34%"}, {"frequency_cm-1": 202, "symmetry": "Bu (⊥ b)", "relative_intensity": 33, "raman_active": false, "kinetic_energy": "F 54%, O 28%"}, {"frequency_cm-1": 203, "symmetry": "Au (∥ b)", "relative_intensity": 6, "raman_active": false, "kinetic_energy": "F 56%, O 31%"}, {"frequency_cm-1": 210, "symmetry": "Ag", "relative_intensity": null, "raman_active": true, "kinetic_energy": "O 43%, F 41%"}, {"frequency_cm-1": 216, "symmetry": "Au (∥ b)", "relative_intensity": 7, "raman_active": false, "kinetic_energy": "O 58%, F 39%"}, {"frequency_cm-1": 216, "symmetry": "Ag", "relative_intensity": null, "raman_active": true, "kinetic_energy": "O 55%, F 32%"}, {"frequency_cm-1": 230, "symmetry": "Bg", "relative_intensity": null, "raman_active": true, "kinetic_energy": "O 54%, F 33%"}, {"frequency_cm-1": 244, "symmetry": "Ag", "relative_intensity": null, "raman_active": true, "kinetic_energy": "O 59%, Te 24%"}, {"frequency_cm-1": 251, "symmetry": "Bg", "relative_intensity": null, "raman_active": true, "kinetic_energy": "O 65%, F 19%"}, {"frequency_cm-1": 255, "symmetry": "Bu (⊥ b)", "relative_intensity": 7, "raman_active": false, "kinetic_energy": "O 53%, F 26%, W 19%"}, {"frequency_cm-1": 257, "symmetry": "Ag", "relative_intensity": null, "raman_active": true, "kinetic_energy": "O 56%, Te 33%"}, {"frequency_cm-1": 265, "symmetry": "Au (∥ b)", "relative_intensity": 31, "raman_active": false, "kinetic_energy": "O 49%, F 29%, W 18%"}, {"frequency_cm-1": 270, "symmetry": "Bg", "relative_intensity": null, "raman_active": true, "kinetic_energy": "Te 71%, O 18%"}, {"frequency_cm-1": 286, "symmetry": "Bg", "relative_intensity": null, "raman_active": true, "kinetic_energy": "O 47%, F 34%, W 17%"}, {"frequency_cm-1": 287, "symmetry": "Bu (⊥ b)", "relative_intensity": 5, "raman_active": false, "kinetic_energy": "F 64%, O 22%"}, {"frequency_cm-1": 289, "symmetry": "Au (∥ b)", "relative_intensity": 2, "raman_active": false, "kinetic_energy": "F 57%, O 31%"}, {"frequency_cm-1": 298, "symmetry": "Ag", "relative_intensity": null, "raman_active": true, "kinetic_energy": "F 54%, O 37%"}, {"frequency_cm-1": 303, "symmetry": "Au (∥ b)", "relative_intensity": 2, "raman_active": false, "kinetic_energy": "O 66%, W 16%"}, {"frequency_cm-1": 306, "symmetry": "Bu (⊥ b)", "relative_intensity": 11, "raman_active": false, "kinetic_energy": "O 59%, F 20%"}, {"frequency_cm-1": 310, "symmetry": "Bg", "relative_intensity": null, "raman_active": true, "kinetic_energy": "F 58%, O 25%"}, {"frequency_cm-1": 313, "symmetry": "Ag", "relative_intensity": null, "raman_active": true, "kinetic_energy": "O 31%, F 29%, Te 24%"}, {"frequency_cm-1": 314, "symmetry": "Au (∥ b)", "relative_intensity": 0, "raman_active": false, "kinetic_energy": "O 66%, F 24%"}, {"frequency_cm-1": 323, "symmetry": "Bg", "relative_intensity": null, "raman_active": true, "kinetic_energy": "O 46%, F 43%"}, {"frequency_cm-1": 323, "symmetry": "Ag", "relative_intensity": null, "raman_active": true, "kinetic_energy": "F 46%, O 44%"}, {"frequency_cm-1": 330, "symmetry": "Bu (⊥ b)", "relative_intensity": 33, "raman_active": false, "kinetic_energy": "O 71%, F 24%"}, {"frequency_cm-1": 344, "symmetry": "Ag", "relative_intensity": null, "raman_active": true, "kinetic_energy": "O 56%, F 22%"}, {"frequency_cm-1": 355, "symmetry": "Au (∥ b)", "relative_intensity": 6, "raman_active": false, "kinetic_energy": "O 76%, F 20%"}, {"frequency_cm-1": 358, "symmetry": "Bg", "relative_intensity": null, "raman_active": true, "kinetic_energy": "F 59%, O 38%"}, {"frequency_cm-1": 364, "symmetry": "Ag", "relative_intensity": null, "raman_active": true, "kinetic_energy": "O 71%, F 26%"}, {"frequency_cm-1": 365, "symmetry": "Bg", "relative_intensity": null, "raman_active": true, "kinetic_energy": "O 79%, F 17%"}, {"frequency_cm-1": 366, "symmetry": "Au (∥ b)", "relative_intensity": 5, "raman_active": false, "kinetic_energy": "F 56%, O 35%"}, {"frequency_cm-1": 369, "symmetry": "Bu (⊥ b)", "relative_intensity": 16, "raman_active": false, "kinetic_energy": "O 82%"}, {"frequency_cm-1": 372, "symmetry": "Ag", "relative_intensity": null, "raman_active": true, "kinetic_energy": "O 65%, F 31%"}, {"frequency_cm-1": 373, "symmetry": "Bu (⊥ b)", "relative_intensity": 11, "raman_active": false, "kinetic_energy": "F 56%, O 36%"}, {"frequency_cm-1": 377, "symmetry": "Bu (⊥ b)", "relative_intensity": 7, "raman_active": false, "kinetic_energy": "F 59%, O 36%"}, {"frequency_cm-1": 378, "symmetry": "Bg", "relative_intensity": null, "raman_active": true, "kinetic_energy": "O 79%, F 19%"}, {"frequency_cm-1": 383, "symmetry": "Au (∥ b)", "relative_intensity": 2, "raman_active": false, "kinetic_energy": "O 50%, F 45%"}, {"frequency_cm-1": 400, "symmetry": "Bu (⊥ b)", "relative_intensity": 23, "raman_active": false, "kinetic_energy": "O 67%, F 28%"}, {"frequency_cm-1": 405, "symmetry": "Au (∥ b)", "relative_intensity": 0, "raman_active": false, "kinetic_energy": "O 55%, F 41%"}, {"frequency_cm-1": 423, "symmetry": "Ag", "relative_intensity": null, "raman_active": true, "kinetic_energy": "F 80%"}, {"frequency_cm-1": 432, "symmetry": "Bg", "relative_intensity": null, "raman_active": true, "kinetic_energy": "F 71%, O 25%"}, {"frequency_cm-1": 443, "symmetry": "Bu (⊥ b)", "relative_intensity": 42, "raman_active": false, "kinetic_energy": "O 61%, F 28%"}, {"frequency_cm-1": 446, "symmetry": "Au (∥ b)", "relative_intensity": 16, "raman_active": false, "kinetic_energy": "O 76%, F 20%"}, {"frequency_cm-1": 454, "symmetry": "Ag", "relative_intensity": null, "raman_active": true, "kinetic_energy": "O 88%"}, {"frequency_cm-1": 456, "symmetry": "Bg", "relative_intensity": null, "raman_active": true, "kinetic_energy": "O 91%"}, {"frequency_cm-1": 466, "symmetry": "Au (∥ b)", "relative_intensity": 2, "raman_active": false, "kinetic_energy": "O 97%"}, {"frequency_cm-1": 471, "symmetry": "Bu (⊥ b)", "relative_intensity": 3, "raman_active": false, "kinetic_energy": "O 95%"}, {"frequency_cm-1": 472, "symmetry": "Ag", "relative_intensity": null, "raman_active": true, "kinetic_energy": "O 85%"}, {"frequency_cm-1": 489, "symmetry": "Bu (⊥ b)", "relative_intensity": 0, "raman_active": false, "kinetic_energy": "O 91%"}, {"frequency_cm-1": 497, "symmetry": "Bg", "relative_intensity": null, "raman_active": true, "kinetic_energy": "O 75%"}, {"frequency_cm-1": 498, "symmetry": "Au (∥ b)", "relative_intensity": 35, "raman_active": false, "kinetic_energy": "O 81%"}, {"frequency_cm-1": 538, "symmetry": "Ag", "relative_intensity": null, "raman_active": true, "kinetic_energy": "O 98%"}, {"frequency_cm-1": 552, "symmetry": "Bg", "relative_intensity": null, "raman_active": true, "kinetic_energy": "O 99%"}, {"frequency_cm-1": 597, "symmetry": "Au (∥ b)", "relative_intensity": 30, "raman_active": false, "kinetic_energy": "O 87%"}, {"frequency_cm-1": 602, "symmetry": "Ag", "relative_intensity": null, "raman_active": true, "kinetic_energy": "O 94%"}, {"frequency_cm-1": 605, "symmetry": "Bu (⊥ b)", "relative_intensity": 100, "raman_active": false, "kinetic_energy": "O 93%", "motion": "stretches W–O"}, {"frequency_cm-1": 642, "symmetry": "Bu (⊥ b)", "relative_intensity": 3, "raman_active": false, "kinetic_energy": "O 87%"}, {"frequency_cm-1": 649, "symmetry": "Bg", "relative_intensity": null, "raman_active": true, "kinetic_energy": "O 95%"}, {"frequency_cm-1": 673, "symmetry": "Ag", "relative_intensity": null, "raman_active": true, "kinetic_energy": "O 97%"}, {"frequency_cm-1": 688, "symmetry": "Bg", "relative_intensity": null, "raman_active": true, "kinetic_energy": "O 95%"}, {"frequency_cm-1": 718, "symmetry": "Ag", "relative_intensity": null, "raman_active": true, "kinetic_energy": "O 95%", "motion": "stretches W–O"}, {"frequency_cm-1": 719, "symmetry": "Au (∥ b)", "relative_intensity": 13, "raman_active": false, "kinetic_energy": "O 93%", "motion": "stretches W–O"}, {"frequency_cm-1": 743, "symmetry": "Bg", "relative_intensity": null, "raman_active": true, "kinetic_energy": "O 94%", "motion": "stretches W–O"}, {"frequency_cm-1": 753, "symmetry": "Au (∥ b)", "relative_intensity": 5, "raman_active": false, "kinetic_energy": "O 92%", "motion": "stretches W–O"}, {"frequency_cm-1": 772, "symmetry": "Bu (⊥ b)", "relative_intensity": 2, "raman_active": false, "kinetic_energy": "O 95%", "motion": "stretches W–O"}, {"frequency_cm-1": 830, "symmetry": "Au (∥ b)", "relative_intensity": 34, "raman_active": false, "kinetic_energy": "O 91%", "motion": "stretches W–O"}, {"frequency_cm-1": 841, "symmetry": "Ag", "relative_intensity": null, "raman_active": true, "kinetic_energy": "O 91%", "motion": "stretches W–O"}, {"frequency_cm-1": 846, "symmetry": "Bu (⊥ b)", "relative_intensity": 25, "raman_active": false, "kinetic_energy": "O 90%", "motion": "stretches W–O"}, {"frequency_cm-1": 868, "symmetry": "Bg", "relative_intensity": null, "raman_active": true, "kinetic_energy": "O 90%", "motion": "stretches W–O"}, {"frequency_cm-1": 924, "symmetry": "Bu (⊥ b)", "relative_intensity": 15, "raman_active": false, "kinetic_energy": "O 95%", "motion": "stretches W–O"}, {"frequency_cm-1": 924, "symmetry": "Ag", "relative_intensity": null, "raman_active": true, "kinetic_energy": "O 95%", "motion": "stretches W–O"}, {"frequency_cm-1": 928, "symmetry": "Au (∥ b)", "relative_intensity": 7, "raman_active": false, "kinetic_energy": "O 95%", "motion": "stretches W–O"}, {"frequency_cm-1": 933, "symmetry": "Bg", "relative_intensity": null, "raman_active": true, "kinetic_energy": "O 95%", "motion": "stretches W–O"}]}, "ground_state": {"method": "r²SCAN", "program": "dft", "energy_above_hull_meV_per_atom": 0, "magnetic_order": "none"}, "notes_on_the_results": {"notes": ["The Born charges, as means over directions and each element's atoms, are 2.87 for Ba, 5.81 for W, 4.45 for Te, −2.05 for O and −1.45 for F. A line's dipole needn't follow from the mean Born charges, since their principal values run from 4.28 to 8.28 for W, from 2.35 to 5.95 for Te, from −5.62 to −0.64 for O and from −2.12 to −1.02 for F."]}, "run_times": {"this_property": ["r²SCAN DFPT Γ-point phonons, permittivity and Born charges with their ground state (40 atoms, 16 k-points, further k-points of its own for the field's response): 2.2 min on 16 vCPUs (AMD EPYC)."]}}